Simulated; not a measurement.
{"formula": "GdMg2MnH8", "space_group": "P-3m1", "property": "refractive index and optical absorption", "method": {"name": "r²SCAN by independent particles, moved to HSE06's gap, without excitons, local fields, phonons or spin–orbit coupling", "program": "dft", "known_error": "We have no test on magnets, and in our tests on 54 other crystals with direct gaps over 1.2 eV, it missed the refractive index measured below the gap by 3% on average."}, "notes": ["In a magnet one shift for all transitions is crude, and those within an ion's own shell, which colour many such crystals, are missing. r²SCAN misplaces the f levels of Gd, so the transitions from or to them are unreliable.", "The onsets share the error of HSE06's gap. In our tests on eight compounds of Cr, Fe, Co or Ni without moments, HSE06's gap was always wider than the measured one, by 0.5 to 2.3 eV, about as much as it lay above plain r²SCAN's.", "The remaining notes are on the crystal's structure and ground state.", "r²SCAN can choose the wrong magnetic order, or give one to a crystal that really has none."], "caution": "The crystal's structure or ground state is in some doubt; see the notes after the results.", "values": {"refractive_index_at_long_wavelengths": 2.4, "electronic_permittivity": 5.76, "refractive_index_at_589_nm": 2.6, "refractive_index_at_589_nm_by_polarisation": {"across c": 2.5, "along c": 2.79}, "birefringence_at_long_wavelengths": 0.215, "birefringence_at_589_nm": 0.293, "abbe_number": null, "onset_of_direct_absorption_at_1_per_μm_eV": 2.49, "onset_above_band_gap_eV": 0.65, "onset_of_direct_absorption_at_10_per_μm_eV": 2.9, "direct_absorption_at_589_nm_per_μm": 0, "efficiency_of_an_ideal_solar_cell_0.5_μm_thick_by_direct_absorption_percent": 9.7}, "structure": {"cell": {"a": 4.484, "c": 5.92}, "sites": [["Gd", "1a", 0, 0, 0], ["Mg", "2d", "1/3", "2/3", 0.381], ["Mn", "1b", 0, 0, 0.5], ["H", "2d", "1/3", "2/3", 0.0474], ["H", "6i", 0.1648, 0.8352, 0.6653]], "relaxed_in": "r²SCAN", "starting_structure": "a calculated one from the Alexandria database"}, "ground_state": {"method": "r²SCAN", "program": "dft", "energy_above_hull_meV_per_atom": 8, "magnetic_order": "ferromagnetic", "kind_of_order_is_decided_in_this_method": false}, "notes_on_the_results": {"notes": ["Every transition is moved up by 0.94 eV, which makes the least direct gap 2.28 eV, as in HSE06. The band gap in HSE06 is 1.84 eV, and without phonons nothing is absorbed between the two.", "The transition across r²SCAN's least direct gap, at A, is weak: its Kane energy 2|p|²/m is 0.36 eV, as a mean over polarisations (0.55 across c and 0.00 along c). That is summed over the 2 transitions within about 0.03 eV of the lowest. The first transition at that point whose mean Kane energy is 1 eV or more lies 1.32 eV higher.", "The polarisations' onsets lie close together: their spread, from where one reaches 1 per μm to where all do, is 0.07 eV.", "Up to 9 eV, the mean ε₂, smoothed by 0.1 eV, has peaks of 4.4 at 3.8 eV and 7.2 at 7.5 eV.", "The mean index rises by 0.2742 from 656 to 486 nm, for an Abbe number of 5.8, which doesn't count, since the crystal absorbs at or near those wavelengths.", "Sunlight (AM1.5G) offers 18.5 mA/cm² above the band gap of 1.84 eV, of which a film 500 nm thick on a mirror, with no reflection at its front, absorbs 6.9 by direct transitions. With only the radiative loss of a perfect absorber with that gap, a film's efficiency would be 9.7%. With so indirect a gap a real film also absorbs with a phonon's help, as silicon does, and could be far more efficient.", "The remaining notes are on the crystal's structure and ground state.", "The magnetic order is undecided, since the lowest states are too close to rank with confidence.", "The gap depends on the order: in r²SCAN and on the same k-points, another state, with opposed spins and no net moment, has a gap that is 0.27 eV wider.", "At its size, the gap in r²SCAN is typically 20 to 40% too narrow, by our tests, and can be under half the real one."]}, "run_times": {"this_property": ["HSE06 single point with band energies (12 atoms, 100 k-points, bands at 5 k-points, spin-polarised): 26 s on 16 vCPUs (AMD EPYC).", "r²SCAN single point with independent-particle optics (12 atoms, 576 k-points, 79 bands, k·p interpolation between the k-points, spin-polarised): 81 s on 4 vCPUs (AMD EPYC).", "r²SCAN single point with independent-particle optics (12 atoms, 576 k-points, 1 k-point for the optics, 32 empty bands, spin-polarised): 60 s on 4 vCPUs (Intel Xeon).", "Together these used 16 vCPU-minutes."]}}